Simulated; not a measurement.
{"formula": "La7GeBi2N2", "space_group": "I4/mmm", "property": "Bader charges", "method": {"name": "r²SCAN+rVV10, with Bader's analysis of the density", "program": "our DFT code", "known_error": "In our tests on over 100 crystals, our DFT code's and VASP's mean charges of an element differed by 0.01 e in the median, and by about 0.3 e at most, in perchlorates, where our DFT code's match a calculation with all the electrons."}, "notes": ["Sites are numbered by element in the order of the structure's list, and are given only where an element's atoms differ by 0.05 e or more.", "A Bader charge is not an oxidation state: in a salt it's usually smaller, and in an alloy it also counts how the atoms share the space.", "Our own script averages the atoms' charges, and gives any maximum of the density on a bond between two like atoms of a non-metal or metalloid to those atoms.", "Electrons between the atoms, as in an electride, count as an atom's unless the density has a maximum there.", "The values leave out spin–orbit coupling."], "values": {"mean_charges_e": {"La": 1.29, "Ge": -1.94, "Bi": -1.74, "N": -1.81}, "charges_of_unlike_sites_e": {"La1": 0.93, "La2": 1.54, "La3": 1.26}, "mean_basin_volumes_Å3": {"La": 24.3, "Ge": 35.3, "Bi": 49.8, "N": 14.1}}, "structure": {"cell": {"a": 4.997, "c": 26.713}, "sites": [["La", "2a", 0, 0, 0], ["La", "4e", 0, 0, 0.1907], ["La", "8g", 0, 0.5, 0.0867], ["Ge", "2b", 0, 0, 0.5], ["Bi", "4e", 0, 0, 0.3189], ["N", "4e", 0, 0, 0.1001]], "relaxed_in": "r²SCAN+rVV10", "starting_structure": "a calculated one from the Alexandria database"}, "ground_state": {"method": "r²SCAN+rVV10", "program": "our DFT code", "energy_above_hull_meV_per_atom": 30, "magnetic_order": "none"}, "run_times": {"this_property": ["Our DFT code, r²SCAN+rVV10 single point with Bader charges (12 atoms, 256 k-points): 45 s on 4 vCPUs (AMD EPYC)."]}}